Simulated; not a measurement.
{"formula": "GaP", "space_group": "F-43m", "property": "a dopant's or impurity's charge states, levels and formation energy", "of": {"defect": "interstitial Ti"}, "series": ["Guests between the atoms in GaP (F-43m)", "Ti between the atoms in different crystals"], "results": {"r²SCAN": {"method": {"name": "r²SCAN supercell at one k-point, searched from several starting structures in PBEsol, corrected for its size, and set against HSE06's band edges, with the energies of the states that are stable or nearly so from a larger supercell of 128 atoms", "program": "VASP 6.6.1 for the supercells and the alignment of the band edges, and our DFT code for the host's permittivities, gap in HSE06 and competing phases, with our own scripts for the search, the relaxations and the size correction", "known_error": "As it's run here, against 10 measured levels of interstitials (all in Si or Ge), this method was 0.08 eV off on average, or 7% of the gap (18% at worst), where guessing mid-gap is 27% off. Any that it didn't find in the gap (2) count as at its edge. That passed our mark. The tests of the method as it's run here weren't blind: the calculation, and our rules for which values count, were refined after results on those cases had been seen, though nothing was fitted to them. Formation energies were checked only for 8 interstitial 3d metals in Si, and were 0.43 eV (16%) from measured ones on average, and mostly too low.", "formation_energies": "They are VASP's, all lowered by 0.05 eV, which is our DFT code's difference from it on single points at a charge of +1, each with its own elements. That is because VASP's PAW files here are lighter."}, "values": {"host_band_gap_in_HSE06_eV": 2.26, "stable_charges": [3, 2, 1, 0, -1], "transition_levels": [{"charges": "+3/+2", "above_valence_band_eV": 0.23, "below_conduction_band_eV": 2.03}, {"charges": "+2/+1", "above_valence_band_eV": 0.6, "below_conduction_band_eV": 1.66}, {"charges": "+1/0", "above_valence_band_eV": 1.93, "below_conduction_band_eV": 0.33}, {"charges": "0/-1", "above_valence_band_eV": 2.23, "below_conduction_band_eV": 0.03}], "formation_energy_with_fermi_level_at_valence_band_top_eV": {"+4": 1.74, "+3": 1.43, "+2": 1.66, "+1": 2.26, "0": 4.19, "-1": 6.42, "-2": 9.1}, "formation_energy_with_fermi_level_in_mid_gap_eV": 3.39, "growth_for_these_energies": {"favours_the_defect": "most", "chemical_potentials_from_elements_at_0_K_eV": {"Ti": -1.6}, "in_equilibrium_with": ["solid TiGa₃ from the Materials Project", "solid TiP from the Materials Project"]}, "unpaired_electrons": {"+3": 1, "+2": 2, "+1": 3, "0": 2, "-1": 1}, "capture_of_a_carrier": {"charge_before": 2, "captures": "electron", "zero_phonon_line_eV": 1.66, "relaxation_energy_eV": 0.13, "mean_phonon_energy_meV": 33, "huang_rhys_factor": 3.9, "classical_barrier_to_nonradiative_capture_eV": 4.56, "emission_peak_if_radiative_eV": 1.53, "emission_width_at_300_K_eV": 0.2}}, "bader_charges": {"method": "Bader's partition of r²SCAN's density in our DFT code, on VASP's structures and spins, in units of e. They are usually much smaller than formal charges.", "by_the_cell's_charge": {"+3": {"guest": 1.43, "nearest_neighbours": [{"element": "Ga", "count": 6, "mean_charge": 0.88, "in_the_perfect_crystal": 0.92}, {"element": "P", "count": 4, "mean_charge": -1.0, "in_the_perfect_crystal": -0.92}]}, "+2": {"guest": 1.31, "nearest_neighbours": [{"element": "Ga", "count": 4, "mean_charge": 0.8, "in_the_perfect_crystal": 0.92}, {"element": "P", "count": 6, "mean_charge": -0.97, "in_the_perfect_crystal": -0.92}]}, "+1": {"guest": 1.14, "nearest_neighbours": [{"element": "Ga", "count": 4, "mean_charge": 0.79, "in_the_perfect_crystal": 0.92}, {"element": "P", "count": 6, "mean_charge": -0.99, "in_the_perfect_crystal": -0.92}]}, "0": {"guest": 1.08, "nearest_neighbours": [{"element": "Ga", "count": 4, "mean_charge": 0.76, "in_the_perfect_crystal": 0.92}, {"element": "P", "count": 6, "mean_charge": -1.01, "in_the_perfect_crystal": -0.92}]}, "−1": {"guest": 1.04, "nearest_neighbours": [{"element": "Ga", "count": 4, "mean_charge": 0.72, "in_the_perfect_crystal": 0.92}, {"element": "P", "count": 6, "mean_charge": -1.03, "in_the_perfect_crystal": -0.92}]}}}, "second_code": {"method": "Our DFT code repeated the stable states in r²SCAN as single points on VASP's structures and spins, with its own PAW files and its own energies of the elements. It then searched each for a lower electronic state, with the spin free and the atoms held. The structures, the band edges, any change in a larger supercell and any hydrogen-like estimate are taken from the first calculation, so those aren't checked.", "levels_above_valence_band": {"(+3/+2)": {"VASP_eV": 0.23, "dft_eV": 0.23, "difference_as_percent_of_the_gap": 0.3}, "(+2/+1)": {"VASP_eV": 0.6, "dft_eV": 0.61, "difference_as_percent_of_the_gap": 0.4}, "(+1/0)": {"VASP_eV": 1.93, "dft_eV": 1.93, "difference_as_percent_of_the_gap": 0.0}, "(0/−1)": {"VASP_eV": 2.23, "dft_eV": 2.23, "difference_as_percent_of_the_gap": -0.4}}, "formation_energy_from_the_elements_in_mid_gap": {"VASP_eV": 1.85, "dft_eV": 1.79, "difference_as_percent": -2.9}, "search_by_charge": {"+3": "It found no state more than 0.05 eV lower.", "+2": "It found no state more than 0.05 eV lower.", "+1": "It found no state more than 0.05 eV lower.", "0": "It found no state more than 0.05 eV lower.", "−1": "It found no state more than 0.05 eV lower."}}}, "HSE06": {"method": {"name": "HSE06 supercell at one k-point, with the atoms relaxed from where r²SCAN left them after a search in PBEsol, and corrected for its size, with r²SCAN's changes of energy in a larger supercell of 128 atoms", "program": "Our DFT code, after the semilocal runs in VASP 6.6.1, with our own scripts for the search, the relaxations and the size correction", "known_error": "As it's run here, against 9 measured levels of interstitials (all in Si or Ge), this method was 0.13 eV off on average, or 12% of the gap (28% at worst), where guessing mid-gap is 26% off. Any that it didn't find in the gap (2) count as at its edge. That missed our pass mark, since it lacked over a fifth of the levels. It gave no value for 1 more. The tests of the method as it's run here weren't blind: the calculation, and our rules for which values count, were refined after results on those cases had been seen, though nothing was fitted to them."}, "values": {"host_band_gap_eV": 2.26, "stable_charges": [3, 2, 1, 0], "transition_levels": [{"charges": "+3/+2", "above_valence_band_eV": 0.1, "below_conduction_band_eV": 2.16}, {"charges": "+2/+1", "above_valence_band_eV": 0.7, "below_conduction_band_eV": 1.56}, {"charges": "+1/0", "above_valence_band_eV": 2.08, "below_conduction_band_eV": 0.18}], "capture_of_a_carrier": {"charge_before": 2, "captures": "electron", "zero_phonon_line_eV": 1.56, "relaxation_energy_eV": 0.13, "mean_phonon_energy_meV": 32, "huang_rhys_factor": 4.0, "classical_barrier_to_nonradiative_capture_eV": 3.95, "emission_peak_if_radiative_eV": 1.43, "emission_width_at_300_K_eV": 0.2}}}, "DD-RSH-CAM": {"method": {"name": "DD-RSH-CAM supercell at one k-point, with the atoms relaxed from where r²SCAN left them after a search in PBEsol, and corrected for its size, with r²SCAN's changes of energy in a larger supercell of 128 atoms", "program": "Our DFT code, after the semilocal runs in VASP 6.6.1, with our own scripts for the search, the relaxations and the size correction", "known_error": "As it's run here, against 9 measured levels of interstitials (all in Si or Ge), this method was 0.23 eV off on average, or 20% of the gap (54% at worst), and mostly too high, where guessing mid-gap is 26% off. Any that it didn't find in the gap (2) count as at its edge. That missed our pass mark, since it lacked over a fifth of the levels. It gave no value for 1 more. The tests of the method as it's run here weren't blind: the calculation, and our rules for which values count, were refined after results on those cases had been seen, though nothing was fitted to them."}, "values": {"host_band_gap_eV": 2.31, "stable_charges": [3, 2, 1, 0], "transition_levels": [{"charges": "+3/+2", "above_valence_band_eV": 0.06, "below_conduction_band_eV": 2.25}, {"charges": "+2/+1", "above_valence_band_eV": 0.87, "below_conduction_band_eV": 1.44}, {"charges": "+1/0", "above_valence_band_eV": 2.17, "below_conduction_band_eV": 0.14}], "capture_of_a_carrier": {"charge_before": 2, "captures": "electron", "zero_phonon_line_eV": 1.44, "relaxation_energy_eV": 0.13, "mean_phonon_energy_meV": 32, "huang_rhys_factor": 4.1, "classical_barrier_to_nonradiative_capture_eV": 3.22, "emission_peak_if_radiative_eV": 1.31, "emission_width_at_300_K_eV": 0.21}}}}, "agreement": "The functionals r²SCAN, HSE06 and DD-RSH-CAM agree that this defect can turn positive (a donor level), but not on whether it can also turn negative (an acceptor level): in r²SCAN it is stable at a charge of +3, +2, +1, 0 and −1; in HSE06 and DD-RSH-CAM at +3, +2, +1 and 0. A level counts here however deep it is, and needn't dope the crystal. Of the levels that can be compared, (+2/+1) differs most: r²SCAN, HSE06 and DD-RSH-CAM put it 27%, 31% and 38% of the way up their gaps, and differ by 11% of the gap. These results aren't independent: the hybrids start from r²SCAN's structures and spins, or from each other's, and try no other charge, and r²SCAN takes HSE06's band edges.", "formation_energy_from_the_elements_in_mid_gap": {"about": "The guest comes from its element at 0 K, and any atom that it replaces returns to its own, so no compound limits their chemical potentials. The Fermi level is in the middle of HSE06's gap, and each method has its own lowest charge there. The elements have r²SCAN's structures and magnetic orders in each method, but for weak moments and moves worth under 0.05 eV, and any change that r²SCAN found in a larger supercell is added in each. Unless it's noted otherwise, the r²SCAN and rev-vdW-DF2 values are VASP's, shifted by our DFT code's difference from it on single points in r²SCAN. The HSE06 value comes from the same code and supercells as its levels, with no dispersion forces. The rev-vdW-DF2 value comes from single points in VASP on r²SCAN's structures and spins, at each charge within 0.5 eV of the lowest in r²SCAN. HSE06's and rev-vdW-DF2's formation energies haven't been checked against measurements. HSE06's value rests on elemental Ti, and a hybrid is poorly suited to a metal with partly filled d bands.", "r²SCAN": {"program": "VASP, shifted towards our DFT code", "charge": 1, "energy_eV": 1.79}, "HSE06": {"program": "our DFT code", "charge": 1, "energy_eV": 1.62, "by_charge_with_fermi_level_at_valence_band_top_eV": {"+3": -0.31, "+2": -0.21, "+1": 0.49, "0": 2.56}}, "rev-vdW-DF2": {"program": "VASP, shifted towards our DFT code", "charge": 1, "energy_eV": 2.07}, "agreement": {"on_the_sign": "they agree", "spread_eV": 0.45, "spread_as_percent_of_the_mean_size": 25}}, "explaining_quantities": {"about": "These are for the first supercell, and the charges that came out stable, except those whose energy is only an estimate. Each functional relaxes from the last one's structure, and stops once it's predicted to gain under 8 meV more (16 in r²SCAN, after its first step), so distances may be a few hundredths of an Å off its own minimum, or still the last one's. One k-point can split bonds that should be equal, by as much as 6% for a soft centre in a narrow gap, and so a splitting of that size doesn't show a real distortion. A guest's move off its site may be false too. Orbitals are Kohn–Sham ones at the supercell's one k-point, which misses the band edges, and count from that functional's own valence-band top with no correction for the cell's charge, so they aren't transition levels. The nearest atoms needn't all be bonded.", "host_band_edges_on_r²SCAN's_structure_with_the_mean_potentials_aligned": {"r²SCAN": {"valence_band_top_eV": 0.0, "conduction_band_bottom_eV": 1.85}, "HSE06": {"valence_band_top_eV": -0.25, "conduction_band_bottom_eV": 2.01}}, "host_static_permittivity_in_r²SCAN_principal_values": [11.4, 11.4, 11.4], "r²SCAN": {"moments_and_shares": "within VASP's atomic spheres", "by_charge": {"+3": {"nearest_atoms_Å": {"P": [2.38, 2.38, 2.38, 2.38], "Ga": [2.86, 2.88, 2.88, 2.89, 2.89, 2.9]}, "largest_move_of_a_host_atom_Å": 0.16, "the_cell's_moment_μB": 1, "moment_on_the_guest_μB": 0.69, "highest_filled_orbital": {"eV": 0.32, "percent_on_the_guest": 66}, "lowest_empty_orbital": {"eV": 0.85, "percent_on_the_guest": 62}}, "+2": {"nearest_atoms_Å": {"Ga": [2.56, 2.56, 2.58, 2.58], "P": [2.64, 2.73, 2.74, 2.74, 2.75, 2.78]}, "largest_move_of_a_host_atom_Å": 0.25, "the_cell's_moment_μB": 2, "moment_on_the_guest_μB": 1.36, "highest_filled_orbital": {"eV": 0.22, "percent_on_the_guest": 70}, "lowest_empty_orbital": {"eV": 0.84, "percent_on_the_guest": 71}}, "+1": {"nearest_atoms_Å": {"Ga": [2.53, 2.53, 2.54, 2.54], "P": [2.74, 2.74, 2.74, 2.74, 2.74, 2.75]}, "largest_move_of_a_host_atom_Å": 0.18, "the_cell's_moment_μB": 3, "moment_on_the_guest_μB": 1.73, "highest_filled_orbital": {"eV": 0.76, "percent_on_the_guest": 69}, "lowest_empty_orbital": {"eV": 1.94, "percent_on_the_guest": 36}}, "0": {"nearest_atoms_Å": {"Ga": [2.46, 2.53, 2.53, 2.57], "P": [2.73, 2.73, 2.73, 2.74, 2.75, 2.79]}, "largest_move_of_a_host_atom_Å": 0.2, "the_cell's_moment_μB": 2, "moment_on_the_guest_μB": 1.27, "highest_filled_orbital": {"eV": 1.68, "percent_on_the_guest": 45}, "lowest_empty_orbital": {"eV": 2.04, "percent_on_the_guest": 37}}, "-1": {"nearest_atoms_Å": {"Ga": [2.44, 2.45, 2.55, 2.58], "P": [2.68, 2.73, 2.74, 2.76, 2.76, 2.78]}, "largest_move_of_a_host_atom_Å": 0.21, "the_cell's_moment_μB": 1, "moment_on_the_guest_μB": 0.71, "highest_filled_orbital": {"eV": 1.73, "percent_on_the_guest": 46}, "lowest_empty_orbital": {"eV": 2.16, "percent_on_the_guest": 33}}}}, "HSE06": {"moments_and_shares": "Hirshfeld's and Voronoi's, in our DFT code", "by_charge": {"+3": {"no_atom_moved_in_this_functional": true, "nearest_atoms_Å": {"P": [2.38, 2.38, 2.38, 2.38], "Ga": [2.86, 2.88, 2.88, 2.89, 2.89, 2.9]}, "largest_move_of_a_host_atom_Å": 0.16, "the_cell's_moment_μB": 1, "moment_on_the_guest_μB": 0.72, "highest_filled_orbital": {"eV": -0.06, "percent_on_the_guest": 45}, "lowest_empty_orbital": {"eV": 1.4, "percent_on_the_guest": 39}}, "+2": {"nearest_atoms_Å": {"Ga": [2.57, 2.57, 2.59, 2.6], "P": [2.64, 2.72, 2.72, 2.72, 2.73, 2.75]}, "largest_move_of_a_host_atom_Å": 0.26, "the_cell's_moment_μB": 2, "moment_on_the_guest_μB": 1.41, "highest_filled_orbital": {"eV": -0.05, "percent_on_the_guest": 49}, "lowest_empty_orbital": {"eV": 1.63, "percent_on_the_guest": 47}}, "+1": {"nearest_atoms_Å": {"Ga": [2.54, 2.55, 2.56, 2.56], "P": [2.72, 2.72, 2.73, 2.73, 2.73, 2.74]}, "largest_move_of_a_host_atom_Å": 0.19, "the_cell's_moment_μB": 3, "moment_on_the_guest_μB": 1.8, "highest_filled_orbital": {"eV": 0.67, "percent_on_the_guest": 51}, "lowest_empty_orbital": {"eV": 2.46, "percent_on_the_guest": 11}}, "0": {"nearest_atoms_Å": {"Ga": [2.46, 2.54, 2.55, 2.59], "P": [2.71, 2.72, 2.72, 2.73, 2.74, 2.77]}, "largest_move_of_a_host_atom_Å": 0.21, "the_cell's_moment_μB": 2, "moment_on_the_guest_μB": 1.37, "highest_filled_orbital": {"eV": 1.88, "percent_on_the_guest": 25}, "lowest_empty_orbital": {"eV": 2.58, "percent_on_the_guest": 11}}}}, "DD-RSH-CAM": {"moments_and_shares": "Hirshfeld's and Voronoi's, in our DFT code", "by_charge": {"+3": {"nearest_atoms_Å": {"P": [2.38, 2.38, 2.39, 2.4], "Ga": [2.86, 2.88, 2.88, 2.9, 2.9, 2.9]}, "largest_move_of_a_host_atom_Å": 0.17, "the_cell's_moment_μB": 1, "moment_on_the_guest_μB": 0.77, "highest_filled_orbital": {"eV": -0.34, "percent_on_the_guest": 40}, "lowest_empty_orbital": {"eV": 1.59, "percent_on_the_guest": 36}}, "+2": {"nearest_atoms_Å": {"Ga": [2.58, 2.58, 2.6, 2.61], "P": [2.64, 2.71, 2.71, 2.72, 2.73, 2.75]}, "largest_move_of_a_host_atom_Å": 0.27, "the_cell's_moment_μB": 2, "moment_on_the_guest_μB": 1.46, "highest_filled_orbital": {"eV": -0.24, "percent_on_the_guest": 26}, "lowest_empty_orbital": {"eV": 1.94, "percent_on_the_guest": 40}}, "+1": {"nearest_atoms_Å": {"Ga": [2.55, 2.55, 2.56, 2.56], "P": [2.71, 2.72, 2.72, 2.72, 2.72, 2.73]}, "largest_move_of_a_host_atom_Å": 0.2, "the_cell's_moment_μB": 3, "moment_on_the_guest_μB": 1.83, "highest_filled_orbital": {"eV": 0.59, "percent_on_the_guest": 50}, "lowest_empty_orbital": {"eV": 2.56, "percent_on_the_guest": 8}}, "0": {"nearest_atoms_Å": {"Ga": [2.5, 2.55, 2.56, 2.59], "P": [2.7, 2.71, 2.72, 2.72, 2.73, 2.74]}, "largest_move_of_a_host_atom_Å": 0.22, "the_cell's_moment_μB": 2, "moment_on_the_guest_μB": 1.61, "highest_filled_orbital": {"eV": 2.03, "percent_on_the_guest": 13}, "lowest_empty_orbital": {"eV": 2.67, "percent_on_the_guest": 8}}}}}, "structure": {"host": {"relaxed_in": "r²SCAN", "relaxed_by": "our DFT code", "cell": {"a": 5.452}, "sites": [["Ga", "4a", 0, 0, 0], ["P", "4c", 0.25, 0.25, 0.25]], "starting_structure": "a measured one from the Crystallography Open Database"}, "defect_in_r²SCAN": {"supercell_vectors_Å": [[-8.178, 0.0, 8.178], [0.0, 8.178, 8.178], [-8.178, 8.178, 0.0]], "the_16_nearest_atoms_from_the_guest_by_charge_Å": {"+3": [["P", -1.35, -1.42, -1.35], ["P", 1.36, -1.4, 1.36], ["P", 1.41, 1.34, -1.38], ["P", -1.38, 1.35, 1.4], ["Ga", 0.0, 2.86, 0.0], ["Ga", -2.88, 0.01, 0.01], ["Ga", 0.01, 0.0, -2.88], ["Ga", 0.0, 0.01, 2.89], ["Ga", 2.89, 0.0, 0.0], ["Ga", 0.0, -2.9, 0.0], ["P", -1.38, 4.09, -1.38], ["P", 1.39, 4.09, 1.39], ["P", -4.1, 1.37, -1.39], ["P", -1.38, 1.37, -4.11], ["P", -4.1, -1.4, 1.38], ["P", -1.37, -1.4, 4.11]], "+2": [["Ga", -1.46, 1.51, -1.46], ["Ga", 1.47, 1.51, 1.45], ["Ga", 1.53, -1.41, -1.52], ["Ga", -1.52, -1.42, 1.52], ["P", 0.0, -2.64, 0.0], ["P", -2.73, 0.03, 0.02], ["P", -0.02, 0.02, 2.74], ["P", 0.03, 0.03, -2.74], ["P", 2.75, 0.03, -0.02], ["P", 0.0, 2.78, 0.0], ["Ga", 1.38, -4.04, 1.38], ["Ga", -1.38, -4.04, -1.38], ["Ga", -4.09, -1.34, -1.38], ["Ga", -1.37, -1.34, -4.1], ["Ga", 1.39, -1.34, 4.1], ["Ga", 4.11, -1.34, 1.38]], "+1": [["Ga", -1.46, 1.46, -1.46], ["Ga", 1.46, 1.47, 1.46], ["Ga", -1.47, -1.47, 1.47], ["Ga", 1.47, -1.47, -1.47], ["P", -2.74, -0.01, 0.0], ["P", 0.0, 2.74, 0.0], ["P", 2.74, -0.01, 0.0], ["P", 0.0, -0.01, -2.74], ["P", 0.0, -0.01, 2.74], ["P", 0.0, -2.75, 0.0], ["Ga", -4.09, 1.36, 1.38], ["Ga", 1.38, 1.36, -4.09], ["Ga", -1.38, 1.37, 4.09], ["Ga", 1.38, 4.08, -1.37], ["Ga", 4.09, 1.37, -1.38], ["Ga", -1.38, 4.09, 1.38]], "0": [["Ga", 1.44, 1.4, 1.41], ["Ga", -1.47, 1.44, -1.47], ["Ga", 1.48, -1.43, -1.47], ["Ga", -1.5, -1.48, 1.48], ["P", -0.05, -2.73, -0.01], ["P", -2.73, -0.02, 0.0], ["P", -0.04, 2.73, -0.03], ["P", -0.08, -0.02, 2.74], ["P", -0.02, 0.0, -2.75], ["P", 2.79, 0.01, -0.06], ["Ga", 1.33, -1.38, 4.07], ["Ga", 1.35, 4.07, -1.38], ["Ga", 4.07, -1.38, 1.34], ["Ga", 1.33, -4.09, 1.34], ["Ga", -1.39, 4.07, 1.35], ["Ga", -1.42, 1.34, 4.07]], "-1": [["Ga", -1.41, 1.41, -1.41], ["Ga", 1.43, 1.42, 1.39], ["Ga", 1.49, -1.43, -1.49], ["Ga", -1.51, -1.47, 1.5], ["P", -0.02, -2.68, 0.01], ["P", -0.07, -0.03, 2.73], ["P", -2.74, -0.03, 0.05], ["P", 0.05, -0.01, -2.76], ["P", 2.76, -0.01, -0.05], ["P", 0.0, 2.78, 0.0], ["Ga", 1.33, -1.37, 4.06], ["Ga", 1.34, -4.07, 1.34], ["Ga", -1.36, -4.07, -1.34], ["Ga", -4.07, -1.37, -1.34], ["Ga", -1.4, 1.33, 4.07], ["Ga", 4.08, -1.37, 1.34]]}}}, "notes": {"on all the methods": ["Charges from +4 to −2 were calculated, in a supercell of 54 atoms whose images lie 11.6 Å apart. There, at one mean-value k-point, away from Γ, VASP relaxed 115 defect structures with PBEsol, and then, with r²SCAN, the best at each charge that the defect held. A relaxation stops, often at its first step in the second functional, once it is predicted to gain under 4 meV more in the first or 8 meV in the second (16 after its first step), and that gain is counted. One that runs out of steps may have up to 50 meV left. The size correction (after Kumagai and Oba) uses a static permittivity of 11.4. Of the structures in PBEsol, 84 began from random places, at charges of +4, +3, +2, +1, 0, −1 and −2, and one of these came to no usable end. Where PBEsol left other forms near the best there, the lowest few were relaxed in r²SCAN too. Last, six in PBEsol began from the best structure of a nearby charge. That stage found no clearly lower state that is counted.", "Only its likeliest places and some random ones were calculated, so a lower one may have been missed.", "A guest that takes a host atom's site, and leaves that atom between the others, can count as this defect too, but the search often misses such forms. The values aren't compared with those of the two as separate defects, which may cost less.", "Only the nearest neighbours are listed, so longer bonds may be left out.", "Every value leaves out spin–orbit coupling, which in r²SCAN narrows the host's gap by 0.03 eV (1%).", "The host was relaxed with its symmetry kept. On a coarser k-mesh that both codes took, VASP's gap with the supercell's PAW files differs from our DFT code's in HSE06 by +0.000 eV (+0.0%), and in DD-RSH-CAM by +0.011 eV (+0.5%).", "DD-RSH-CAM's share of exact exchange comes from the electronic permittivity in r²SCAN, and wasn't made self-consistent. Fitted to the screening in the random-phase approximation on r²SCAN's bands, its inverse range is 1.25 Å⁻¹.", "The search can still miss a lower structure. In 91 settled defects of a random sample, twelve further random starting structures at each charge that they held lowered the least energy at some Fermi level by over 0.1 eV in 11, in r²SCAN's first supercell. The median of those falls was 0.4 eV (17% of the gap), and the largest 1.9 eV. Counting unstable charges too, 27 of 424 states fell by over 0.1 eV. This record's values include no such further random structures.", "To scale any error here, 0.1 eV is 4.4% of this crystal's gap in HSE06. The tests and other runs of ours that the methods' notes cite mostly used earlier builds of the programs."], "on r²SCAN": ["Aligned by the mean electrostatic potential, HSE06's valence-band top lies 0.25 eV below r²SCAN's, and its conduction-band bottom 0.16 eV above r²SCAN's, whose gap is 1.85 eV with the supercell's settings. Unless it is said below, a deep level stays put while those edges move, so its depth changes by that edge's shift.", "With r²SCAN, VASP also relaxed the states that are stable or nearly so in a larger supercell, of 128 atoms whose images lie 15.4 Å apart, and corrected them likewise. That changed their energies by +0.02 eV at +3, −0.03 eV at +2, −0.03 eV at +1, −0.04 eV at 0 and −0.09 eV at −1. The results include those changes, while the structures and the relaxation that follows a capture are the first cell's. Any other charge takes the change of the nearest one that was repeated. Counting from the valence-band top, the first cell alone gave (+3/+2) at 0.28 eV; (+2/+1) at 0.60 eV; (+1/0) at 1.94 eV.", "At a charge of +3, with one unpaired electron and 77% of the atoms' spin on one Ti, it has 4 P at 2.38 Å and 6 Ga at 2.86 to 2.90 Å. At a charge of +2, with two unpaired electrons and 85% of the atoms' spin on one Ti, it has 4 Ga at 2.57 Å and 6 P at 2.64 to 2.78 Å. At a charge of +1, with three unpaired electrons and 80% of the atoms' spin on one Ti, it has 4 Ga at 2.54 Å and 6 P at 2.74 Å. At a charge of 0, with two unpaired electrons and 81% of the atoms' spin on one Ti, it has 4 Ga at 2.46 to 2.57 Å and 6 P at 2.73 to 2.79 Å. At a charge of −1, with one unpaired electron and 79% of the atoms' spin on one Ti, it has 4 Ga at 2.44 to 2.58 Å and 6 P at 2.68 to 2.78 Å.", "From its element at 0 K, whatever else that would form, it costs 1.60 eV less.", "At a charge of +2 the defect can capture an electron from the conduction-band bottom, which frees 1.66 eV. The atoms then move, by 1.3 amu^½ Å in mass-weighted distance, and give 0.13 eV to phonons, so the emission peaks at 1.53 eV. Of that relaxation, 0.03 eV is the correction for the cell's size, mostly for the ions' polarisation beyond it. The motion and its forces are only those within the cell. By the forces that set off that motion, the phonons' mean energy is 33 meV, and so the Huang–Rhys factor is 3.9. That makes the band 0.15 eV wide at half its height in the cold, and 0.20 eV at 300 K. The two states' parabolas cross 4.6 eV up, which is the classical barrier to capture without light. Any error in HSE06's gap passes into these energies. Stiff modes rule the phonons' mean energy, so the Huang–Rhys factor is a lower bound. This isn't the light of a transition within Ti's own d or f shells, which wasn't calculated. In our tests of an earlier version of this method in GaN, emission peaks were 0.15 to 0.9 eV too low, or 4 to 26% of its gap.", "Where Ti has a partly filled d or f shell, its levels are less sure, since r²SCAN misplaces such a shell. That near the valence-band top, and at so high a charge, (+3/+2) may not lie in the gap at all, given the error of the correction for the cell's size.", "At a charge of +4 and −2, where it isn't stable, the last carriers may be the band's own, which only so small a cell holds near the defect. The size correction reaches 3.0 eV in the first supercell, so the energy at a charge of +4 and +3 is less sure. The level (+3/+2) lies inside r²SCAN's own valence band, and would leave the gap if it moved with that edge to HSE06's. The level (0/−1) lies inside r²SCAN's own conduction band, and would leave the gap if it moved with that edge to HSE06's. The level (0/−1) lies so near the conduction-band bottom that the charge −1 may not be stable.", "The chemical potentials rest on energies at 0 K in r²SCAN, by our DFT code, of the elements, the host and any competing phases, each relaxed within its symmetry and searched for lower magnetic states in small cells. Those phases were picked from lists of known and predicted crystals by earlier calculations and learned potentials' estimates, so one may have been missed. Unmeasured cells that seem to be only the host with a little of the guest weren't counted."], "on HSE06": ["Our DFT code then relaxed the perfect cell and eight of the defect's structures in HSE06, on the same lattice. The perfect cell's atoms hardly moved. The valence-band top is the perfect cell's highest level, moved by HSE06's step from its k-point to the true top, and the gap of 2.3 eV is HSE06's by our DFT code.", "At each structure's end our DFT code searched for a lower electronic state, with the net spin free. The atoms were held in that search, so it can miss a state that is lower only once they have moved. For the states that count it found none more than 0.03 eV lower.", "With r²SCAN, VASP also relaxed the states that are stable or nearly so in a larger supercell, of 128 atoms whose images lie 15.4 Å apart, and corrected them likewise. That changed their energies by +0.02 eV at +3, −0.03 eV at +2, −0.03 eV at +1, −0.04 eV at 0 and −0.09 eV at −1. HSE06 wasn't run in that cell, and its energies at those charges are given the same changes. Any other charge takes the change of the nearest one that was repeated.", "As the Fermi level rises through the gap, the defect's charge goes from +3 to +2, then +1, then 0. (+3/+2) lies 0.10 eV above the valence-band top and 2.16 eV below the conduction-band bottom. (+2/+1) lies 0.70 eV above the valence-band top and 1.56 eV below the conduction-band bottom. (+1/0) lies 2.08 eV above the valence-band top and 0.18 eV below the conduction-band bottom. No negative state was found to be stable in the gap (though the crossing (0/−1) lies only 0.14 eV inside the conduction band).", "Counting from the valence-band top, the study from r²SCAN's energies, in the same gap, has (+3/+2) at 0.23 eV; (+2/+1) at 0.60 eV; (+1/0) at 1.93 eV; (0/−1) at 2.23 eV.", "At a charge of +3, with one unpaired electron and 71% of the atoms' spin on one Ti, it has 4 P at 2.38 Å and 6 Ga at 2.86 to 2.90 Å. At a charge of +2, with two unpaired electrons and 71% of the atoms' spin on one Ti, it has 4 Ga at 2.58 Å and 6 P at 2.64 to 2.75 Å. At a charge of +1, with three unpaired electrons and 60% of the atoms' spin on one Ti, it has 4 Ga at 2.55 Å and 6 P at 2.73 Å. At a charge of 0, with two unpaired electrons and 66% of the atoms' spin on one Ti, it has 4 Ga at 2.46 to 2.59 Å and 6 P at 2.71 to 2.77 Å.", "The defect's own relaxation in HSE06 gained 0.00 eV at +4, 0.00 eV at +3, 0.02 eV at +2, 0.02 eV at +1, 0.02 eV at 0, 0.02 eV at −1 and 0.02 eV at −2.", "At a charge of +2 the defect can capture an electron from the conduction-band bottom, which frees 1.56 eV. The atoms then move, by 1.3 amu^½ Å in mass-weighted distance, and give 0.13 eV to phonons, so the emission peaks at 1.43 eV. Of that relaxation, 0.03 eV is the correction for the cell's size, mostly for the ions' polarisation beyond it. The motion and its forces are only those within the cell. By the forces that set off that motion, the phonons' mean energy is 32 meV, and so the Huang–Rhys factor is 4.0. That makes the band 0.15 eV wide at half its height in the cold, and 0.20 eV at 300 K. The two states' parabolas cross 3.9 eV up, which is the classical barrier to capture without light. Any error in HSE06's gap passes into these energies. Stiff modes rule the phonons' mean energy, so the Huang–Rhys factor is a lower bound. This isn't the light of a transition within Ti's own d or f shells, which wasn't calculated. This hybrid's light, as it's calculated here, wasn't checked against measurement.", "Where Ti has a partly filled d or f shell, its levels are less sure, since its starting structures and spins come from semilocal functionals, and a hybrid too can misplace such a shell. That near the valence-band top, and at so high a charge, (+3/+2) may not lie in the gap at all, given the error of the correction for the cell's size."], "on DD-RSH-CAM": ["Our DFT code then relaxed the perfect cell and eight of the defect's structures in DD-RSH-CAM, on the same lattice. The perfect cell's atoms hardly moved. The valence-band top is the perfect cell's highest level, moved by DD-RSH-CAM's step from its k-point to the true top, and the gap of 2.3 eV is DD-RSH-CAM's by our DFT code. DD-RSH-CAM's share of exact exchange falls from 100% at short range to 11% at long range, which is the inverse of the crystal's electronic permittivity, and is half way between at 0.4 Å.", "At each structure's end our DFT code searched for a lower electronic state, with the net spin free. The atoms were held in that search, so it can miss a state that is lower only once they have moved. At a charge of −2 it found a state 0.04 eV lower, with a net moment of 0.0 μB, which isn't counted, since a carrier is in a band or a wide orbital there, which gains too much by exchange with itself in so small a cell.", "With r²SCAN, VASP also relaxed the states that are stable or nearly so in a larger supercell, of 128 atoms whose images lie 15.4 Å apart, and corrected them likewise. That changed their energies by +0.02 eV at +3, −0.03 eV at +2, −0.03 eV at +1, −0.04 eV at 0 and −0.09 eV at −1. DD-RSH-CAM wasn't run in that cell, and its energies at those charges are given the same changes. Any other charge takes the change of the nearest one that was repeated.", "As the Fermi level rises through the gap, the defect's charge goes from +3 to +2, then +1, then 0. (+3/+2) lies 0.06 eV above the valence-band top and 2.25 eV below the conduction-band bottom. (+2/+1) lies 0.87 eV above the valence-band top and 1.44 eV below the conduction-band bottom. (+1/0) lies 2.17 eV above the valence-band top and 0.14 eV below the conduction-band bottom. No negative state was found to be stable in the gap (though the crossing (0/−1) lies only 0.20 eV inside the conduction band).", "Counting from the valence-band top, the study from r²SCAN's energies, in HSE06's gap of 2.3 eV, has (+3/+2) at 0.23 eV; (+2/+1) at 0.60 eV; (+1/0) at 1.93 eV; (0/−1) at 2.23 eV. That puts (+3/+2) 2.03 eV, (+2/+1) 1.66 eV, (+1/0) 0.33 eV and (0/−1) 0.03 eV below HSE06's conduction-band bottom.", "At a charge of +3, with one unpaired electron and 75% of the atoms' spin on one Ti, it has 4 P at 2.39 Å and 5 Ga at 2.86 to 2.90 Å. At a charge of +2, with two unpaired electrons and 73% of the atoms' spin on one Ti, it has 4 Ga at 2.59 Å and 6 P at 2.64 to 2.75 Å. At a charge of +1, with three unpaired electrons and 61% of the atoms' spin on one Ti, it has 4 Ga at 2.56 Å and 6 P at 2.72 Å. At a charge of 0, with two unpaired electrons and 68% of the atoms' spin on one Ti, it has 4 Ga at 2.50 to 2.59 Å and 6 P at 2.70 to 2.74 Å.", "The defect's own relaxation in DD-RSH-CAM gained 0.01 eV at +4, 0.01 eV at +3, 0.04 eV at +2, 0.04 eV at +1, 0.05 eV at 0, 0.04 eV at −1 and 0.03 eV at −2.", "At a charge of +2 the defect can capture an electron from the conduction-band bottom, which frees 1.44 eV. The atoms then move, by 1.2 amu^½ Å in mass-weighted distance, and give 0.13 eV to phonons, so the emission peaks at 1.31 eV. Of that relaxation, 0.03 eV is the correction for the cell's size, mostly for the ions' polarisation beyond it. The motion and its forces are only those within the cell. By the forces that set off that motion, the phonons' mean energy is 32 meV, and so the Huang–Rhys factor is 4.1. That makes the band 0.15 eV wide at half its height in the cold, and 0.21 eV at 300 K. The two states' parabolas cross 3.2 eV up, which is the classical barrier to capture without light. Any error in DD-RSH-CAM's gap passes into these energies. Stiff modes rule the phonons' mean energy, so the Huang–Rhys factor is a lower bound. This isn't the light of a transition within Ti's own d or f shells, which wasn't calculated. This hybrid's light, as it's calculated here, wasn't checked against measurement.", "Where Ti has a partly filled d or f shell, its levels are less sure, since its starting structures and spins come from semilocal functionals, and a hybrid too can misplace such a shell. That near the valence-band top, and at so high a charge, (+3/+2) may not lie in the gap at all, given the error of the correction for the cell's size."]}, "run_times": ["HSE06 single point, with a search for lower states, in our DFT code (54 atoms): 12 s on one H200.", "HSE06 relaxation, with a search for lower states, in our DFT code (54 atoms): 12 s on one H200.", "HSE06 band edges of the host in our DFT code (2 atoms): 6 s on 16 vCPUs (AMD EPYC).", "HSE06 relaxation, with a search for lower states, in our DFT code, 8 runs (55 atoms): 471 to 2,292 s each on 8 vCPUs (Intel Xeon).", "DD-RSH-CAM single point, with a search for lower states, in our DFT code (54 atoms): 23 s on one H200.", "DD-RSH-CAM relaxation, with a search for lower states, in our DFT code (54 atoms): 14 s on one H100.", "DD-RSH-CAM band edges of the host in our DFT code (2 atoms): 7 s on 16 vCPUs (AMD EPYC).", "DD-RSH-CAM relaxation, with a search for lower states, in our DFT code, 8 runs (55 atoms): 285 to 3,220 s each on 8 vCPUs (AMD EPYC, Intel Xeon).", "HSE06 single point, with a search for lower states, in our DFT code (55 atoms): 403 s on 8 vCPUs (Intel Xeon).", "DD-RSH-CAM single point, with a search for lower states, in our DFT code (55 atoms): 640 s on 8 vCPUs (Intel Xeon).", "HSE06 single point of a reference in our DFT code (2 atoms): 21 s on 8 vCPUs (AMD EPYC).", "r²SCAN single point, with a search for lower states, in our DFT code, 6 runs (54 to 55 atoms): 28 to 165 s each on 8 vCPUs (AMD EPYC, Intel Xeon).", "r²SCAN single point of a reference in our DFT code (2 atoms): 5 s on 8 vCPUs (AMD EPYC)."]}